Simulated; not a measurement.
{"formula": "GdTbCu2O2Te2", "space_group": "P4mm", "property": "band gap", "method": {"name": "HSE06, without phonons or spin–orbit coupling, but for the values that name the coupling", "program": "our DFT code", "known_error": "In our tests on 80 compounds of Cu or Ag, HSE06 missed the measured gap by 0.35 eV on average, and was usually too narrow."}, "notes": ["Whether the gap is direct is judged in the zone of the magnetic cell, which is twice as large as the crystal's primitive cell and folds its bands.", "Real 4f levels can lie within the gap, and absorb light below it.", "That is with the moments along c, and is only an estimate, since a magnet's band edges may be other states in the two methods.", "The remaining notes are on the crystal's structure and ground state.", "Tb is calculated as trivalent, with its 4f electrons held in the core, so their moment and levels are left out. Its PAW file is pslibrary's, regenerated with an added f projector that was set by agreement with VASP.", "The ground state's values with spin–orbit coupling are our DFT code's without it, plus the changes that VASP finds in r²SCAN, since our DFT code can't add it with our PAW files that hold 4f electrons in the core.", "r²SCAN can choose the wrong magnetic order, or give one to a crystal that really has none."], "caution": "The crystal's structure or ground state is in some doubt; see the notes after the results.", "structure": {"cell": {"a": 4.006, "c": 9.381}, "sites": [["Gd", "1a", 0, 0, 0], ["Tb", "1b", 0.5, 0.5, 0.2337], ["Cu", "2c", 0.5, 0, 0.6175], ["O", "2c", 0.5, 0, 0.1192], ["Te", "1a", 0, 0, 0.4331], ["Te", "1b", 0.5, 0.5, 0.8018]], "relaxed_in": "r²SCAN", "starting_structure": "a calculated one from the Open Quantum Materials Database"}, "values": {"band_gap_eV": 2.18, "gap_type": "direct", "least_direct_gap_eV": 2.18, "band_gap_with_spin_orbit_eV": 1.96}, "ground_state": {"method": "r²SCAN", "program": "our DFT code", "energy_above_hull_meV_per_atom": 37, "band_gap_eV": 1.61, "band_gap_with_spin_orbit_eV": 1.39, "magnetic_order_without_the_4f_moments_of_Tb": "antiferromagnetic"}, "notes_on_the_results": {"notes": ["The gap with spin–orbit coupling is HSE06's, less the 0.22 eV that the coupling takes from the gap in VASP's r²SCAN on this structure.", "The remaining notes are on the crystal's structure and ground state.", "Tb's filled 4f level can really lie above the anions' bands, and narrow the gap greatly. Tb₂O₃'s measured optical gap is 3.8 eV (quoted by Gillen et al., arXiv:1208.0503), while in our test HSE06 gave 5.1 with Tb's 4f shell frozen.", "The ground state's band edges weren't searched for again with spin–orbit coupling, so its gap with that may be too wide."]}, "run_times": {"this_property": ["Our DFT code, HSE06 single point with band energies (16 atoms, 32 k-points, bands at 1 k-point, spin-polarised): 4.2 min on 16 vCPUs (Intel Xeon)."]}}